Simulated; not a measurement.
{"formula": "Na3Ag3HgCl8", "space_group": "R-3m", "property": "refractive index and optical absorption", "method": {"name": "r²SCAN by independent particles, moved to HSE06's gap, without excitons, local fields, phonons or spin–orbit coupling", "program": "dft", "known_error": "In our tests on 54 crystals with direct gaps over 1.2 eV, it missed the refractive index measured below the gap by 3% on average, while Abbe numbers were about a quarter too high, and absorption near the edge was often only half the measured."}, "notes": ["If p, d or f levels of Hg form a band edge, spin–orbit coupling mixes them, which can brighten a weak or forbidden transition, though not one that parity forbids, and can shrink the spread between polarisations.", "The onsets share the error of HSE06's gap. In our tests on 80 compounds of Cu or Ag, HSE06 missed the measured gap by 0.35 eV on average, and was usually too narrow.", "The remaining notes are on the crystal's structure and ground state.", "r²SCAN puts Cu's and Ag's filled d levels too high, so such a compound's gap is typically 1 to 2 eV too narrow, and can close."], "caution": "Some of these results are doubtful; see the notes after them.", "values": {"refractive_index_at_long_wavelengths": 1.81, "electronic_permittivity": 3.29, "refractive_index_at_589_nm": 1.85, "refractive_index_at_589_nm_by_polarisation": {"across c": 1.84, "along c": 1.86}, "birefringence_at_long_wavelengths": 0.01, "birefringence_at_589_nm": 0.012, "abbe_number": 33, "onset_of_direct_absorption_at_1_per_μm_eV": 4.24, "onset_above_band_gap_eV": 0.82, "onset_of_direct_absorption_at_10_per_μm_eV": 5.09, "direct_absorption_at_589_nm_per_μm": 0, "efficiency_of_an_ideal_solar_cell_0.5_μm_thick_by_direct_absorption_percent": 0.2}, "structure": {"cell": {"a": 7.943, "c": 19.138}, "sites": [["Na", "9d", 0.5, 0, 0.5], ["Ag", "9e", 0.5, 0, 0], ["Hg", "3b", 0, 0, 0.5], ["Cl", "6c", 0, 0, 0.2498], ["Cl", "18h", 0.1595, 0.8405, 0.5816]], "relaxed_in": "r²SCAN", "starting_structure": "a calculated one from the Alexandria database"}, "ground_state": {"method": "r²SCAN", "program": "dft", "energy_above_hull_meV_per_atom": 11, "magnetic_order": "none"}, "notes_on_the_results": {"notes": ["Every transition is moved up by 1.07 eV, which makes the least direct gap 3.42 eV, as in HSE06. That is also its band gap.", "The transition across r²SCAN's least direct gap, at Γ, is forbidden or nearly so: its Kane energy 2|p|²/m is under 0.01 eV. The first transition at that point whose mean Kane energy is 1 eV or more lies 1.60 eV higher.", "Direct absorption that is under 1 per μm, but can still matter in a thick piece, begins at the least direct gap of 3.42 eV.", "Some polarisation reaches 1 per μm at 4.16 eV, but from 4.36 to 4.81 eV none does, and only at 4.90 eV do they all. By axis, it is first reached at 4.16 eV across c and 4.81 eV along c. In between, the strongest absorption falls back to 0.34 per μm, at 4.70 eV.", "Up to 10 eV, the mean ε₂, smoothed by 0.1 eV, has peaks of 1.7 at 5.3 eV, 1.8 at 6.3 eV, 3.2 at 7.6 eV and 4.5 at 8.5 eV.", "A weaker band lies below the main absorption, and the onset at 1 per μm may be either's.", "The remaining notes are on the crystal's structure and ground state.", "The crystal's relaxation began in space group C2/m with 15 atoms in the primitive cell, and ended within 0.03 Å of the higher symmetry of space group R-3m."]}, "run_times": {"this_property": ["HSE06 single point with band energies (15 atoms, 3×3×3 k-mesh, bands at 3 k-points): 38 s on 16 vCPUs (Intel Xeon).", "r²SCAN single point with independent-particle optics (15 atoms, 4×4×4 k-mesh, 145 bands, k·p interpolation between the k-points): 77 s on 4 vCPUs (Intel Xeon).", "r²SCAN single point with independent-particle optics (15 atoms, 4×4×4 k-mesh, 1 k-point for the optics, 26 empty bands): 24 s on 4 vCPUs (Intel Xeon).", "Together these used 17 vCPU-minutes."]}}